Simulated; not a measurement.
{"formula": "La2CoInO6", "space_group": "P2_1/c", "property": "lattice thermal conductivity", "of": {"temperature_K": 600}, "method": {"name": "the phonons' Boltzmann equation with three-phonon, four-phonon and isotope scattering, and wave-like tunnelling between branches, on forces from r²SCAN+U", "program": "The DFT code, phono3py 4.13 and FourPhonon 1.3, with our own scripts for the force constants", "known_error": "In our test of r²SCAN near 300 K on 7 crystals with such strongly damped phonons, it was typically a factor of 1.4 from the measured value, and mostly too low."}, "notes": ["The crystal is taken as perfectly ordered, and any mixing of its elements on one kind of site, as in a solid solution, would usually lower the conductivity, and greatly if their masses differ widely.", "The conductivity is a mean over directions, for the perfect lattice as it is at 0 K, whether or not that survives to this temperature.", "The force constants were fitted to the forces in 70 randomly displaced supercells, with Born charges found by perturbation theory with r²SCAN+U.", "The strongest bonds set the cubic forces' share, which says little of a loosely held atom.", "The carriers' medians are weighted by the heat that each mode carries, and that of the free path needn't be the product of the other two. These medians follow whichever modes still carry the heat, so more scattering can raise them.", "Branches are counted from the lowest at each wavevector.", "The phonons' mesh has 315 wavevectors, and a listed mode's share of the heat is that of all its equivalent wavevectors together. The modes nearest Γ also stand for the longer waves that the mesh misses, so their shares, and those of the lowest frequencies, depend on the mesh.", "Tunnelling between branches is in the conductivity, and is left out of the shares of the heat and of the medians.", "Wavevectors q are in the reciprocal axes of the conventional cell.", "The remaining notes are on the crystal's structure and ground state.", "In a compound of low-spin Fe, Co or Ni without moments, the gap in r²SCAN+U can be too wide as well as too narrow."], "caution": "Some of these results are doubtful; see the notes after them.", "values": {"conductivity_W_per_m_K": 2.3, "conductivity_by_axis_W_per_m_K": {"a": 2.4, "b": 2.1, "c": 2.5}, "isotopically_pure_conductivity_W_per_m_K": 2.3, "conductivity_in_100_nm_grains_W_per_m_K": 2.0, "conductivity_by_axis_within_one_100_nm_grain_W_per_m_K": {"a": 2.0, "b": 1.8, "c": 2.0}, "frequency_below_which_heat_is_carried_in_100_nm_grains_cm-1": {"50%": 65, "90%": 258}, "percent_of_heat_by_the_lowest_three_branches_in_100_nm_grains": 65, "lattice_thermal_diffusivity_mm2_per_s": 0.75, "isochoric_heat_capacity_MJ_per_m3_K": 3.12, "heat_carriers": {"median_free_path_nm": 18, "median_speed_km_per_s": 2.9, "median_lifetime_ps": 5.2, "percent_of_heat_capacity_that_carries_half_the_heat": 0.38}, "frequency_below_which_heat_is_carried_cm-1": {"50%": 53, "90%": 220}, "percent_of_heat_by_frequency_cm-1": {"0 to 50": 44, "50 to 100": 34, "100 to 150": 6, "150 to 200": 5, "200 to 250": 3, "250 to 300": 1, "300 to 350": 1, "350 to 400": 1, "over 400": 5}, "percent_of_heat_by_branch": {"1": 22, "2": 26, "3": 24, "4": 2, "5": 3, "6": 2, "7 to 60": 21}, "modes_that_carry_the_most_heat": [{"branch": 3, "at": "q = (1/9, 0, −1/5)", "equivalent_wavevectors": 2, "frequency_cm-1": 48, "speed_km_per_s": 6.0, "lifetime_ps": 13, "percent_of_heat": 4.8}, {"branch": 3, "at": "q = (1/9, 0, 0)", "equivalent_wavevectors": 2, "frequency_cm-1": 48, "speed_km_per_s": 5.7, "lifetime_ps": 12, "percent_of_heat": 4.0}, {"branch": 3, "at": "q = (0, 0, 1/5)", "equivalent_wavevectors": 2, "frequency_cm-1": 53, "speed_km_per_s": 6.0, "lifetime_ps": 9.8, "percent_of_heat": 3.8}, {"branch": 2, "at": "q = (0, 1/7, 0)", "equivalent_wavevectors": 2, "frequency_cm-1": 30, "speed_km_per_s": 3.5, "lifetime_ps": 19, "percent_of_heat": 2.8}, {"branch": 3, "at": "q = (1/9, 1/7, −1/5)", "equivalent_wavevectors": 4, "frequency_cm-1": 67, "speed_km_per_s": 5.2, "lifetime_ps": 5.2, "percent_of_heat": 2.7}, {"branch": 3, "at": "q = (0, 1/7, 0)", "equivalent_wavevectors": 2, "frequency_cm-1": 46, "speed_km_per_s": 4.9, "lifetime_ps": 8.7, "percent_of_heat": 2.5}, {"branch": 1, "at": "q = (1/9, 0, −1/5)", "equivalent_wavevectors": 2, "frequency_cm-1": 24, "speed_km_per_s": 3.1, "lifetime_ps": 23, "percent_of_heat": 2.3}, {"branch": 3, "at": "q = (0, 1/7, 1/5)", "equivalent_wavevectors": 4, "frequency_cm-1": 69, "speed_km_per_s": 4.7, "lifetime_ps": 5.3, "percent_of_heat": 2.2}], "heat_capacity_weighted_anharmonic_linewidth_percent_of_frequency": 5.5, "cubic_forces_at_classical_thermal_displacements_percent_of_harmonic": 21, "four_phonon_percent_of_heat_carrying_phonons_scattering": 11, "tunnelling_percent_of_conductivity": 25}, "structure": {"cell": {"a": 5.593, "b": 5.638, "c": 9.658, "beta": 124.84}, "sites": [["La", "4e", 0.2393, 0.0384, 0.7491], ["Co", "2a", 0, 0, 0], ["In", "2d", 0.5, 0, 0.5], ["O", "4e", 0.1507, 0.224, 0.4527], ["O", "4e", 0.2298, 0.7007, 0.4551], ["O", "4e", 0.3217, 0.0206, 0.2365]], "relaxed_in": "r²SCAN+U (U = 2.3 eV on Co)", "starting_structure": "a calculated one from the Alexandria database"}, "ground_state": {"method": "r²SCAN+U", "program": "dft", "energy_above_hull_meV_per_atom": 28, "magnetic_order": "none"}, "notes_on_the_results": {"notes": ["The conductivity would be 10% higher without four-phonon scattering, and unchanged in the relaxation-time approximation.", "Our own correction for the longest sound waves, which phono3py's mesh samples poorly, gives 14% of the conductivity.", "The grains' walls are taken to scatter every phonon. The conductivity in grains includes 0.59 W/(m K) of tunnelling, which was calculated again with the walls' scattering added to the modes' widths. The values by axis within one grain include tunnelling.", "Tunnelling isn't calculated again for the mean values without four-phonon scattering and with one isotope of each element, but is held at 0.59 W/(m K).", "By the fitted force constants, the lowest optical mode at Γ is 85 cm⁻¹, with 87% of its kinetic energy on La; and the lowest mode of the waves that double the cell, at q = (0, 0, 1/2), is 61 cm⁻¹, moving the atoms mostly along a, with 59% of its kinetic energy on La, 20% on In and 15% on O. A mode can be low because its atoms are heavy, so these shares needn't show which atom is held most loosely.", "At 600 K its phonons are strongly damped. Heat then also shifts their frequencies, which is left out, and can change the value by a third or more.", "A separate calculation of its harmonic spectrum, by frozen waves, found no imaginary mode at its own wavevectors."]}, "run_times": {"this_property": ["Drawing of randomly displaced supercells: 2 s on 4 vCPUs (Intel Xeon).", "r²SCAN+U single point, 74 runs: from 6 s (60 atoms, 6 k-points) to 63 s (100 atoms, 6 k-points) on 16 vCPUs, summing to 21 min.", "r²SCAN+U DFPT permittivity and Born charges with their ground state (20 atoms, 75 k-points, further k-points of its own for the field's response): 93 s on 16 vCPUs (Intel Xeon).", "phono3py and FourPhonon, phonon Boltzmann transport with three-phonon scattering and randomly sampled four-phonon processes, after a fit of force constants to given forces (20 atoms, 315 three-phonon q-points): 7.1 min on 16 vCPUs (AMD EPYC).", "Together these used 7.8 vCPU-hours."]}}